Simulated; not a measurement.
{"formula": "SrCl2·6H2O", "space_group": "P321", "property": "Seebeck coefficient against doping and temperature", "of": {"carriers": "holes"}, "method": {"name": "Boltzmann equation at a constant relaxation time, on HSE06's bands with spin–orbit coupling, as our own script fitted them to its levels and r²SCAN's", "program": "The DFT code and BoltzTraP2 26.3.1", "known_error": "In our only tests with gaps over 1 eV in r²SCAN, on three oxides and TiCoSb, whose gaps reach 2.2 eV, it fell short of all 14 measured coefficients, typically by a third."}, "notes": ["BoltzTraP2 interpolated the bands from 80 k-points that symmetry leaves distinct, and misses further points near the edges by about 1 meV.", "Each mass is that of one parabolic band with as many holes and the same conductivity or Seebeck coefficient.", "While one sign of carrier conducts, the coefficient depends on how the relaxation time changes with energy, and not on its length. The second set of values has scattering in proportion to the density of states, which in doped crystals missed measurements by more, nearly always falling short, and sometimes had the wrong sign.", "Doping only moves the Fermi level in the static crystal's bands, which is crude at 10²¹ per cm³. Phonon drag and polarons are left out, and whether the crystal can be so doped or so heated isn't calculated.", "The remaining notes are on the crystal's structure and ground state.", "The gap in r²SCAN+rVV10 is typically 20 to 30% too narrow, by our tests."], "caution": "Some of these results are doubtful; see the notes after them.", "structure": {"cell": {"a": 7.886, "c": 4.013}, "sites": [["Sr", "1a", 0, 0, 0], ["O", "3e", 0.3245, 0, 0], ["O", "3f", 0.7768, 0, 0.5], ["H", "6g", 0.0981, 0.4472, 0.0998], ["H", "6g", 0.1129, 0.7576, 0.5185], ["Cl", "2d", "1/3", "2/3", 0.4273]], "relaxed_in": "r²SCAN+rVV10", "starting_structure": "a measured one from the Crystallography Open Database"}, "values": {"net_doping_per_cm3": [1e+18, 1e+19, 1e+20, 1e+21], "seebeck_coefficient_microvolt_per_K": {"300 K": [695, 497, 301, 122], "600 K": [764, 565, 367, 171], "900 K": [792, 594, 396, 196]}, "seebeck_coefficient_with_scattering_by_density_of_states_microvolt_per_K": {"300 K": [640, 442, 250, 92], "600 K": [734, 536, 339, 153], "900 K": [774, 575, 377, 182]}, "seebeck_coefficient_by_axis_microvolt_per_K": {"a": {"300 K": [645, 447, 250, 76], "600 K": [713, 515, 317, 122], "900 K": [766, 568, 370, 180]}, "c": {"300 K": [700, 502, 306, 124], "600 K": [766, 568, 370, 173], "900 K": [794, 595, 397, 197]}}, "conductivity_over_relaxation_time_1e18_per_ohm_m_s": {"300 K": [0.0097, 0.097, 0.95, 8.4], "600 K": [0.0077, 0.077, 0.76, 7.0], "900 K": [0.0062, 0.062, 0.61, 5.7]}, "conductivity_over_relaxation_time_by_axis_1e18_per_ohm_m_s": {"a": {"300 K": [0.0012, 0.012, 0.11, 0.67], "600 K": [0.00063, 0.0063, 0.061, 0.46], "900 K": [0.00042, 0.0042, 0.041, 0.34]}, "c": {"300 K": [0.027, 0.27, 2.6, 24], "600 K": [0.022, 0.22, 2.2, 20], "900 K": [0.018, 0.18, 1.8, 16]}}, "fermi_level_below_the_valence_band_top_eV": {"300 K": [-0.15, -0.09, -0.03, 0.06], "600 K": [-0.35, -0.23, -0.11, 0.03], "900 K": [-0.57, -0.39, -0.21, -0.02]}, "conductivity_mass_in_electron_masses": {"300 K": [2.9, 2.9, 3.0, 3.4], "600 K": [3.7, 3.7, 3.7, 4.0], "900 K": [4.6, 4.6, 4.6, 5.0]}, "seebeck_mass_in_electron_masses": {"300 K": [4.8, 4.8, 4.8, 4.6], "600 K": [4.0, 4.0, 4.0, 3.7], "900 K": [3.4, 3.4, 3.3, 3.1]}, "highest_power_factor_over_relaxation_time_1e10_W_per_m_K2_s": {"300 K": 13, "600 K": 21, "900 K": 22}, "doping_at_that_power_factor_per_cm3": {"300 K": 6e+20, "600 K": 9e+20, "900 K": 1e+21}, "seebeck_coefficient_at_that_power_factor_microvolt_per_K": {"300 K": 160, "600 K": 184, "900 K": 196}, "gap_of_these_bands_eV": 6.5}, "ground_state": {"method": "r²SCAN+rVV10", "program": "dft", "energy_above_hull_meV_per_atom": 0, "magnetic_order": "none"}, "notes_on_the_results": {"notes": ["The bands are r²SCAN's, corrected by a fit to HSE06's own levels at 41 k-points. Near the edges the fit misses a point that is left out of it by about 2 meV, on average.", "The bands have a gap of 6.50 eV, against a gap of 5.61 eV in r²SCAN with spin–orbit coupling.", "Within 0.3 eV of their top, the valence bands have maxima at Γ (one valley) and at K (2 valleys, 0.07 eV lower). Valleys with a barrier of under 15 meV between them count as one.", "The values without an axis are for grains of all orientations side by side. It can conduct under 5% as well in the plane of a and b as it does at best, so the coefficient there is of little use.", "The highest power factor is sought among the dopings of 10¹⁷ to 10²¹ per cm³ that give the coefficient the carriers' own sign, and leave the Fermi level within 0.5 eV of the gap. At 900 K it is still rising at one of those limits."]}, "run_times": {"this_property": ["r²SCAN single point, 2 runs (21 atoms): 9 s (45 k-points) and 10 s (243 k-points) on 4 vCPUs (AMD EPYC).", "r²SCAN single point with band energies (21 atoms, 45 k-points, bands at 54 k-points): 6 s on 16 vCPUs (AMD EPYC).", "r²SCAN single point with band energies (21 atoms, 45 k-points, bands at 3 k-points): 5 s on 4 vCPUs (AMD EPYC).", "r²SCAN+SOC single point with band energies, 4 runs (21 atoms, 45 k-points): from 19 s (bands at 10 k-points) to 62 s (bands at 66 k-points) on 16 vCPUs (Intel Xeon), summing to 2.2 min.", "Gaussian-process model of a hybrid's correction to the bands, 3 runs: 1 to 2 s each on 4 vCPUs (AMD EPYC), summing to 5 s.", "HSE06+SOC single point with band energies, 2 runs (21 atoms, 36 k-points, light settings): 2.9 min (bands at 18 k-points) and 4.4 min (bands at 13 k-points) on 16 vCPUs.", "BoltzTraP2, band interpolation and Boltzmann transport (21 atoms, 20 bands, 80 irreducible k-points): 9 s on 4 vCPUs (AMD EPYC).", "BoltzTraP2, band interpolation and search for valleys (21 atoms, 20 bands, 80 irreducible k-points): 3 s on 4 vCPUs (AMD EPYC).", "Together these used 2.6 vCPU-hours."]}}